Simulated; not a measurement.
{"formula": "CsKBiF6", "space_group": "P-31c", "property": "magnetic ground state among collinear orders", "method": {"name": "r²SCAN", "program": "dft", "known_error": "On insulators without a U in our tests, it told rightly whether a magnet has a net moment or is an antiferromagnet in 124 of 135, missed measured ordered moments by 0.4 μB on average, and gave an order to 9 of 22 that really have none. Its competing phases and elements may have used any of our builds. Put on one zero, their energies agreed within 0.13 meV per atom in nine of ten, but about one magnetic run in fifty ended in another state."}, "notes": ["The moments are spins alone, and a site's is that within a sphere whose radius is about 0.4 of its atom's shortest bond.", "The values leave out spin–orbit coupling."], "caution": "Some of these results are doubtful; see the notes after them.", "values": {"magnetic_order": "antiferromagnetic", "kind_of_order_is_decided_in_this_method": true, "net_moment_μB_per_formula_unit": 0.0, "site_moments_μB": {"Bi": [0.14, -0.14], "F": [0.12, -0.12]}, "list_of_orders": [{"order": "the ground state's order (spins opposed in half of the F–F pairs at 3.86 Å and 2/3 at 4.13 Å)", "energy_meV_per_magnetic_atom": -0.2}, {"order": "spins opposed in 7/12 of the F–F pairs at 3.86 Å and 2/3 at 4.13 Å", "energy_meV_per_magnetic_atom": -0.1}, {"order": "spins opposed in half of the F–F pairs at 3.86 Å and none at 4.13 Å", "energy_meV_per_magnetic_atom": -0.1}, {"order": "spins opposed in 2/3 of the F–F pairs at 3.86 Å and 2/3 at 4.13 Å", "energy_meV_per_magnetic_atom": -0.1}, {"order": "parallel spins", "energy_meV_per_magnetic_atom": 0}]}, "structure": {"cell": {"a": 6.599, "c": 11.608}, "sites": [["Cs", "2b", 0, 0, 0], ["K", "2c", "1/3", "2/3", 0.25], ["Bi", "2d", "2/3", "1/3", 0.25], ["F", "12i", 0.0575, 0.4032, 0.6479]], "relaxed_in": "r²SCAN", "starting_structure": "a calculated one from the Alexandria database"}, "ground_state": {"method": "r²SCAN", "program": "dft", "energy_above_hull_meV_per_atom": 76}, "notes_on_the_results": {"notes": ["By their coarse meshes of k-points, the list's energies can be several meV off.", "Spins are parallel out to 3.08 Å, and opposed in half of the F–F pairs at 3.86 Å and in 2/3 at 4.13 Å. Each spin is spread over several atoms or lies between them. The spin density's absolute value adds up to 1.11 μB per formula unit, and the moments within atomic spheres, without their signs, to 0.87. The state that counts as parallel spins has a net moment of 1.00 μB per formula unit.", "This is the lowest state found from 11 collinear starts. The list's distances and energies, per Bi or F atom, are from rougher runs with fewer k-points, on the structure relaxed from parallel spins. With the full k-points, and relaxed only where that promised a gain, this state lies 0.2 meV per Bi or F atom below parallel spins. Relaxing this order promised next to no gain, so its structure is the one to which the parallel start relaxed. The list leaves out the starts that lost their opposed spins, or that were compared only on other k-points, and some higher states.", "The ground state's band edges weren't searched for again with spin–orbit coupling, so its gap with that may be too wide.", "Where a spin is spread over several atoms, as here, the gap in r²SCAN was typically about half of HSE06's in our tests.", "By the formula's charges, its Bi has a partly filled s shell, so in the real crystal those ions may split into two valences, and have no moments. In our tests the lowest forms of BaBiO₃, SrBiO₃ and BiO₂ had two Bi sites and no moments."]}}